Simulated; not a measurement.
{"formula": "LaNbRu", "space_group": "P4/nmm", "property": "plasma frequency and Fermi velocity", "method": {"name": "r²SCAN", "program": "The DFT code and BoltzTraP2 26.3.1", "known_error": "In our tests on 28 metals, its plasma frequencies missed the measured ones by 13% in the median and were mostly too high, most of all in the magnets Fe and FeSn, at 1.7 and 2.6 times the measured."}, "notes": ["BoltzTraP2 interpolated the bands from 356 irreducible k-points. The sums over the Fermi surface are at 300 K, without spin–orbit coupling. The plasma frequency is Drude's, unscreened. All electrons are taken to have one mean free path λ, which isn't calculated. Correlations that make electrons heavier are left out."], "values": {"plasma_frequency_eV": 4.51, "rms_fermi_velocity_1e5_m_per_s": 4.24, "resistivity_times_mean_free_path_1e-16_ohm_m2": 10.7, "lowest_plasma_frequency_eV": 4.34, "highest_plasma_frequency_eV": 4.59, "resistivity_times_mean_free_path_along_best_axis_1e-16_ohm_m2": 10.5, "resistivity_times_mean_free_path_along_worst_axis_1e-16_ohm_m2": 11.2}, "structure": {"origin_choice": 2, "cell": {"a": 4.561, "c": 6.667}, "sites": [["La", "2c", 0.25, 0.25, 0.3666], ["Nb", "2a", 0.75, 0.25, 0], ["Ru", "2c", 0.25, 0.25, 0.8185]], "relaxed_in": "r²SCAN", "starting_structure": "a calculated one from the Open Quantum Materials Database"}, "ground_state": {"method": "r²SCAN", "program": "dft", "energy_above_hull_meV_per_atom": 87, "magnetic_order": "none"}, "notes_on_the_results": {"notes": ["The plasma frequency is 4.59 eV in the ab plane and 4.34 along c, with a root mean square of 4.51. On their own k-mesh, these sums have 1.00 states per eV and atom at the Fermi level.", "The resistivity times λ is 10.5 × 10⁻¹⁶ Ω m² in the ab plane and 11.2 along c, with a harmonic mean of 10.7."]}, "run_times": {"this_property": ["r²SCAN single point with band energies, 2 runs (6 atoms, 288 k-points): 23 s (bands at 60 k-points) and 25 s (bands at 144 k-points) on 4 vCPUs (Intel Xeon).", "r²SCAN single point with band energies, 3 runs (6 atoms, 288 k-points): from 6 s (bands at 356 k-points) to 8 s (bands at 320 k-points) on 16 vCPUs, summing to 22 s.", "BoltzTraP2, band interpolation and Boltzmann transport, 3 runs (6 atoms, 5 bands): from 3 s (60 irreducible k-points) to 3 s (356 irreducible k-points) on 4 vCPUs (AMD EPYC), summing to 9 s.", "Together these used 9.7 vCPU-minutes."]}}